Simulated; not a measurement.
{"formula": "Ce3Ir2B2N3", "space_group": "I4/mmm", "property": "optical response and colour of a metal", "method": {"name": "r²SCAN", "program": "dft", "known_error": "In our tests on 21 metals, its reflectance near 633 nm missed the measured one by 4 percentage points in the median, but by 19 to 28 in copper, TiN and AuAl₂, and in an earlier test by 38 in VN."}, "notes": ["The spectrum is that of independent particles, without local fields or spin–orbit coupling. The free electrons' damping isn't calculated, but taken as 0.1 eV. The transitions between bands are smeared by 0.1 eV, and their lifetimes, which would smooth peaks and dips, are left out.", "A reflectance is a flat surface's at normal incidence, and the colour is that of its mirror reflection in daylight. They and ε are means over polarisations. The film is free-standing and has that mean ε, and the sunlight is AM1.5G. The sphere is far smaller than the wavelength, and a value for a range is a mean over photon energy. The dip is the lowest clear local minimum from 390 to 750 nm, and its place is only rough.", "These are the figures of the magnetic order that is given, and can change much with that order. The plasma energy and colour can be far off if the moments are false. Correlation, which makes the electrons of a narrow f band heavier, is left out, so the real plasma energies are probably lower. r²SCAN misplaces the f levels of Ce, so the transitions from or to them are unreliable.", "The lowest plasmon is taken as the first energy at which ε₁ rises through zero with an ε₂ under 2, or under 5 if that zero is sharp. The strongest peak of energy loss can lie far higher. Over 8 eV ε₁ often grazes zero, so the plasmon can be many eV wide, and another zero could have counted. Its energy hasn't been tested against measurement.", "The remaining notes are on the crystal's structure and ground state.", "r²SCAN leaves the 4f electron of trivalent Ce at the Fermi level, which can make an insulator a metal. A partly filled 4f shell has several states in r²SCAN, and a calculation can end in one that is up to 0.1 eV per atom above the lowest.", "r²SCAN can give a metal moments that are too large, or that the real one lacks, and can choose the wrong order."], "structure": {"cell": {"a": 3.789, "c": 20.003}, "sites": [["Ce", "2a", 0, 0, 0], ["Ce", "4e", 0, 0, 0.3752], ["Ir", "4d", 0, 0.5, 0.25], ["B", "4e", 0, 0, 0.1943], ["N", "2b", 0, 0, 0.5], ["N", "4e", 0, 0, 0.1192]], "relaxed_in": "r²SCAN", "starting_structure": "a calculated one, made by putting other elements into a structure from the Materials Project or the Crystallography Open Database and relaxing it with the learned potential PET-OMat"}, "values": {"unscreened_plasma_energy_of_free_electrons_eV": 2.42, "least_unscreened_plasma_energy_over_polarisations_eV": 1.67, "polarisation_of_plasmon_and_onset": "across c", "lowest_plasmon_eV": 12.5, "interband_onset_eV": null, "reflectance_percent": {"450 nm": 39, "550 nm": 37, "633 nm": 38, "650 nm": 37}, "permittivity_at_633_nm": {"ε1": 8.4, "ε2": 10}, "dip_in_reflectance": {"wavelength_nm": 530, "reflectance_percent": 36}, "interband_ε2": {"0.5 eV": 31, "0.75 eV": 24, "1 eV": 14, "1.25 eV": 12, "1.5 eV": 11, "2 eV": 11, "3 eV": 13, "5 eV": 6.4}, "colour_CIELAB": {"L*": 68, "a*": 3, "b*": -2, "C*": 3}, "sunlight_absorbed_by_an_opaque_piece_percent": 58, "daylight_through_a_10_nm_film_percent": 39, "width_of_hyperbolic_range_eV": 0.0, "absorption_of_a_small_sphere_in_water_um2_per_um3": {"400 to 700 nm": 12, "700 to 1350 nm": 7.5}, "mean_interband_ε2_from_800_to_2500_nm": 18}, "ground_state": {"method": "r²SCAN", "program": "dft", "energy_above_hull_meV_per_atom": 11, "magnetic_order": "ferromagnetic"}, "notes_on_the_results": {"notes": ["The free electrons' plasma energy is 2.42 eV (2.7 across c and 1.7 along c). The plasmon is given for light polarised across c, where the crystal conducts best. That polarisation's ε₁ first rises through zero at 1.02 eV, but with an ε₂ of 13 that is too damped to count as a plasmon. The lowest zero that is sharp, or has little loss, is the plasmon at 12.50 eV.", "Up to 8 eV, the mean ε₂ of the transitions between bands has a local peak of 13 at 2.9 eV. For light polarised across c, the ε₂ of the transitions between bands is already over 1 at 0.3 eV, the lowest energy that is looked at, so no onset is given. A clear window, in which it stays under 1 just above the plasmon, is looked for only where the plasmon lies under 5 eV.", "At 633 nm, depending on the polarisation, it reflects 39% across c and 37% along c, a contrast of 2 points.", "The absorption of a small sphere of it in water has no strong, clear peak between 0.5 and 5 eV, but rises to 51 μm² per μm³ by 5 eV. The sphere's plasmon needs ε₁ near −3.5 and a small ε₂.", "From 4.36 eV to 5.29 eV, ε₁ is negative for one polarisation and positive for another, and that is the widest of several such stretches. But to count as hyperbolic it has to be larger in size than ε₂ in both, and no such range is 0.05 eV wide. Within that stretch it comes nearest at 4.72 eV, where ε is 2.9 + 6.9i across c and −1.2 + 8.0i along c."]}, "run_times": {"this_property": ["r²SCAN single point with independent-particle optics (10 atoms, 1,152 k-points, 91 empty bands, k·p interpolation between the k-points, spin-polarised): 20 min on 16 vCPUs (Intel Xeon)."]}}